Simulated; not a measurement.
{"formula": "FePd6Te", "space_group": "P4/mmm", "property": "magnetic ground state among collinear orders", "method": {"name": "r²SCAN", "program": "dft", "known_error": "On metals of V to Ni other than oxides and halides in our tests, it told rightly whether a magnet has a net moment or is an antiferromagnet in 82 of 96, made strong magnets' net moments 14% too large on average, and gave moments to 13 of 22 that have no magnetic order."}, "notes": ["The moments are spins alone, and a site's is that within a sphere whose radius is about 0.4 of its atom's shortest bond.", "A label such as Pd1 counts that element's sites, in the structure's order.", "The values with spin–orbit coupling rest on a further run, with no atom moved and the spins started along c. All the others leave it out.", "Moments that are too large can reverse the polarisation's sign, as they do in iron.", "In our tests r²SCAN made most magnetic metals' net moments too large, a few by over half. A weak moment can be several times too large, and even a large one may not be real."], "caution": "Some of these results are doubtful; see the notes after them.", "values": {"magnetic_order": "ferromagnetic", "kind_of_order_is_decided_in_this_method": true, "net_moment_μB_per_formula_unit": 4.53, "magnetisation_T": 0.42, "site_moments_μB": {"Fe": 3.61, "Pd1": 0.26, "Pd2": 0.05, "Pd3": 0.19}, "spin_polarisation_at_fermi_level_percent": -50, "with_spin_orbit": {"sizes_of_spin_moments_μB": {"Fe": 3.6, "Pd": {"from": 0.04, "to": 0.25}}, "net_spin_moment_μB_per_formula_unit": 4.46}, "without_it_on_the_same_k_points": {"sizes_of_spin_moments_μB": {"Fe": 3.6, "Pd": {"from": 0.04, "to": 0.26}}, "net_spin_moment_μB_per_formula_unit": 4.5}, "list_of_orders": [{"order": "parallel spins", "energy_meV_per_magnetic_atom": 0}, {"order": "spins opposed in none of the Fe–Fe pairs at 3.96 Å and half at 7.92 Å", "energy_meV_per_magnetic_atom": 6.4}, {"order": "spins opposed in none of the Fe–Fe pairs at 3.96 Å and all at 7.92 Å", "energy_meV_per_magnetic_atom": 16.6}, {"order": "spins opposed in all of the Fe–Fe pairs at 3.96 Å and none at 7.92 Å", "energy_meV_per_magnetic_atom": 52}]}, "structure": {"cell": {"a": 3.963, "c": 7.923}, "sites": [["Fe", "1a", 0, 0, 0], ["Pd", "1c", 0.5, 0.5, 0], ["Pd", "1d", 0.5, 0.5, 0.5], ["Pd", "4i", 0, 0.5, 0.234], ["Te", "1b", 0, 0, 0.5]], "relaxed_in": "r²SCAN", "starting_structure": "a calculated one from the Alexandria database"}, "ground_state": {"method": "r²SCAN", "program": "dft", "energy_above_hull_meV_per_atom": 59}, "notes_on_the_results": {"notes": ["By their coarse meshes of k-points, the list's energies can be several meV off.", "The polarisation is averaged over about 0.1 eV, and is negative since it favours the minority spin.", "The pairs that Te bridges at over 140° are Pd–Te–Pd at 5.79 Å (180°).", "This is the lowest state found from eight collinear starts. The list's distances and energies, per Fe, are from rougher runs with fewer k-points, on the structure relaxed from parallel spins. With the full k-points, and relaxed only where that promised a gain, the best other state of short period lies 13.2 meV per Fe higher. An order that turns over less often, as with two layers up and two down, lies closer to parallel spins, at +5.0 meV per Fe with the full k-points, but isn't counted as the best other state. The list leaves out further states, from +54 up."]}}